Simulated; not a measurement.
{"formula": "TiO2", "space_group": "P4_2/mnm", "property": "point defect", "of": {"defect": "Na on Ti's site"}, "method": {"name": "DD-RSH-CAM supercell at one k-point, with the atoms relaxed from where r²SCAN left them after a search in PBEsol, and corrected for its size, with r²SCAN's changes of energy in a larger supercell of 192 atoms", "program": "VASP 6.6.1, with our DFT code for the band gap and the permittivities, and pydefect 0.10.1 for the correction", "known_error": "This sort of defect wasn't checked systematically, but donors' levels deeper than 0.1 eV were 0.4 eV from measured ones on average, and anion vacancies' 0.2 eV; those tests had no larger supercell and no relaxation in the hybrid. This method failed a later check on impurities of many sorts, though it would have passed without the cases in Ge. It missed 6 of 24 measured levels, and we allowed at most a fifth. With each missed one put at a band edge, it was off by 19% of the gap on average, and a guess of mid-gap by 28%. That leaves out 82 more, which it hadn't settled or hadn't been run for. Of the 17 in hosts other than Ge it missed 3, and was off by 14%, against that guess's 25%."}, "notes": ["Charges from +1 to −3 were calculated, in a supercell of 78 atoms whose images lie 9.7 Å apart. There, at one mean-value k-point, away from Γ, VASP relaxed 26 defect structures with PBEsol, and then, with r²SCAN, the best at each charge that the defect held. A relaxation stops, often at its first step in the second functional, once it is predicted to gain under 4 meV more in the first or 8 meV in the second, and that gain is counted. One that runs out of steps may have up to 50 meV left. The size correction (after Kumagai and Oba) uses a static permittivity of over 200.", "VASP then relaxed the perfect cell and four of the defect's structures in DD-RSH-CAM, on the same lattice. The perfect cell's atoms moved by up to 0.01 Å, which gained 0.06 eV, and the defect's structures were given the same moves beforehand. The valence-band top is the perfect cell's highest level, moved by r²SCAN's step from its k-point to the true top. The gap of 4.07 eV is DD-RSH-CAM's by our DFT code on r²SCAN's structure, plus the 0.02 eV by which relaxing widened it at the cell's k-point. DD-RSH-CAM's share of exact exchange falls from 100% at short range to 14% at long range, which is the inverse of the crystal's electronic permittivity, and is half way between at 0.3 Å. Where a band edge is made of d levels whose shell isn't full, DD-RSH-CAM's gap can be far too wide: by 1 to 3 eV in the monoxides from MnO to NiO (Liu et al., 2020, J. Phys.: Condens. Matter 32, 015502). In our tests it is 0.7 eV too wide in TiO₂, whose shell is empty, and in LiCoO₂, whose cobalt has no moment, it is 6.5 eV where HSE06 gives 4.2.", "This Na has no valence electron left to give once the defect's charge is −3, so at +1 the further holes are on the host's atoms. Only the nearest neighbours are listed, so longer bonds may be left out.", "The remaining notes are on the crystal's structure and ground state.", "A real form can lie above another if it is made at high pressure or temperature. DFT can also misrank two forms, as r²SCAN puts rutile above anatase, and hcp Co above bcc.", "The gap in r²SCAN is typically 20 to 30% too narrow, by our tests."], "values": {"host_band_gap_eV": 4.07, "stable_charges": [1, -3], "further_charges_may_be_stable": true, "transition_levels": [{"charges": "+1/-3", "above_valence_band_eV": 1.11, "below_conduction_band_eV": 2.97}]}, "structure": {"cell": {"a": 4.597, "c": 2.954}, "sites": [["Ti", "2a", 0, 0, 0], ["O", "4f", 0.3046, 0.3046, 0]], "relaxed_in": "r²SCAN", "starting_structure": "a measured one from the Crystallography Open Database"}, "ground_state": {"method": "r²SCAN", "program": "our DFT code", "energy_above_hull_meV_per_atom": 14, "magnetic_order": "none"}, "notes_on_the_results": {"notes": ["With r²SCAN, VASP also relaxed the states that are stable or nearly so in a larger supercell, of 192 atoms whose images lie 13.0 Å apart, and corrected them likewise. That changed their energies by −0.02 eV at +1, 0.00 eV at 0, 0.00 eV at −1 and +0.21 eV at −3. DD-RSH-CAM wasn't run in that cell, and its energies at those charges are given the same changes.", "As the Fermi level rises through the gap, the defect's charge goes from +1 to −3. (+1/−3) lies 1.11 eV above the valence-band top and 2.97 eV below the conduction-band bottom. It takes more than one electron at once (negative U), and there the charge 0 lies 0.06 eV higher, −1 lies 0.63 eV higher and −2 lies 1.10 eV higher by a hydrogen-like estimate.", "Counting from the valence-band top, the study from r²SCAN's energies, in HSE06's gap of 3.4 eV, has (+1/−3) at 0.54 eV. That puts (+1/−3) 2.84 eV below HSE06's conduction-band bottom.", "At a charge of −3, it has 6 O at 2.15 to 2.19 Å, where Ti had 6 O at 1.94 to 1.99 Å. At a charge of +1, it has 6 O at 2.11 to 2.36 Å, where Ti had 6 O at 1.94 to 1.99 Å, and one O atom has moved 1.4 Å off its site, and two O have formed a bond of 1.39 Å.", "At a charge of −1 it can rearrange, but the best such structure that was found misses being stable by 0.63 eV where it comes nearest: it has 6 O at 2.06 to 2.26 Å, where Ti had 6 O at 1.94 to 1.99 Å, and lies 0.3 Å off the site, and one O atom has moved 1.1 Å off its site, and two O have formed a bond of 1.43 Å.", "The defect's own relaxation in DD-RSH-CAM gained 0.23 eV at +1, 0.16 eV at 0, 0.11 eV at −1 and 0.06 eV at −3.", "The following capture's numbers are only for information, and aren't settled, since one of its two states isn't counted as stable. At a charge of +1 the defect can capture an electron from the conduction-band bottom, which frees 2.90 eV. Its luminescence isn't settled, since a carrier has a wide orbital, which in so small a cell gains too much by exchange with itself, so these numbers are only for information. The atoms then move, by 4.1 amu^½ Å in mass-weighted distance, and give 2.93 eV to phonons, which is more than that, so it gives off no light. Of that relaxation, 0.18 eV is the correction for the cell's size, mostly for the ions' polarisation beyond it. The motion and its forces are only those within the cell. By the forces that set off that motion, the phonons' mean energy is 37 meV, and so the Huang–Rhys factor is 79. The two states' parabolas cross 0.00 eV up, which is the classical barrier to capture without light. Any error in DD-RSH-CAM's gap passes into these energies. This capture is at the level (+1/0), 1.17 eV above the valence-band top and 2.90 eV below the conduction-band bottom. That isn't among the levels above, since the state at a charge of 0 misses being stable by 0.06 eV where it comes nearest. In that state, with one unpaired electron and 85% of the atoms' spin on two O, it has 6 O at 2.05 to 2.27 Å, where Ti had 6 O at 1.94 to 1.99 Å, and lies 0.3 Å off the site, and one O atom has moved 1.3 Å off its site, and two O have formed a bond of 1.31 Å.", "The functionals r²SCAN, HSE06 and DD-RSH-CAM agree that this defect can turn positive (a donor level) or negative (an acceptor level), and that it is stable at a charge of +1 and −3. A level counts here however deep it is, and needn't dope the crystal. Further charges may be stable in r²SCAN and DD-RSH-CAM. The one level that can be compared is (+1/−3): r²SCAN, HSE06 and DD-RSH-CAM put it 16%, 23% and 27% of the way up their gaps, and differ by 11% of the gap. These results aren't independent: each hybrid starts from r²SCAN's structures and spins and tries no other charge, and r²SCAN takes HSE06's band edges.", "Across a series of dopants on Ti's site in this crystal, r²SCAN, HSE06 and DD-RSH-CAM mostly agree on the trend of the levels that all three give as values. Among 10 dopants, 41 pairs of those levels have the same charges and lie at least 5% of the gap apart in some functional, and all three put 37 of these pairs in the same order. That leaves out any level that one of them doesn't settle, on which they may agree less. On whether a dopant can turn positive, negative, both or neither anywhere in the gap, they agree for 12 of the 13 whose stable charges all three give.", "The remaining notes are on the crystal's structure and ground state.", "The crystal lies 14 meV per atom above another structure of this formula, a measured one (COD 7206075) in space group I4_1/amd."]}, "run_times": {"this_property": ["Our DFT code, r²SCAN DFPT permittivity and Born charges with their ground state (6 atoms, 216 k-points, further k-points of its own for the field's response): 11 s on 4 vCPUs (AMD EPYC).", "Our DFT code, RPA@r²SCAN dielectric matrix at one q-point with its ground state (6 atoms, 8 k-points, 560 empty bands, 150 eV screening cutoff): 6 s on 4 vCPUs (AMD EPYC).", "Our DFT code, DD-RSH-CAM single point (6 atoms, 200 k-points): 11 s on 16 vCPUs (AMD EPYC).", "Our DFT code, DD-RSH-CAM's screened stand-in single point with band energies (6 atoms, 200 k-points, bands at 3 k-points): 23 s on 16 vCPUs (AMD EPYC).", "Our DFT code, r²SCAN single point (6 atoms, 144 k-points): 5 s on 4 vCPUs (AMD EPYC).", "Our DFT code, HSE06 single point with band energies (6 atoms, 200 k-points, bands at 3 k-points): 17 s on 16 vCPUs (AMD EPYC).", "Our DFT code, r²SCAN single point with band energies (6 atoms, 490 k-points, bands at 4 k-points): 9 s on 4 vCPUs (Intel Xeon).", "Our DFT code, r²SCAN DFPT Γ-point phonons, permittivity and Born charges with their ground state (6 atoms, 216 k-points, further k-points of its own for the field's response): 23 s on 4 vCPUs (AMD EPYC).", "Our DFT code, r²SCAN DFPT Γ-point phonons with their ground state (6 atoms, 882 k-points): 14 s on 16 vCPUs (AMD EPYC).", "pydefect, finite-size charge corrections, 38 runs: 1 to 4 s each on 4 vCPUs, summing to 83 s.", "Its runs, timed or not, include those on the perfect crystal, and the semilocal search for the defect's structures."]}}